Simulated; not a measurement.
{"formula": "EuIrSn2", "space_group": "Cmcm", "property": "electric field gradients and quadrupole couplings", "method": {"name": "r²SCAN", "program": "dft", "known_error": "These runs use the DFT code's usual PAW data, as the ground state did."}, "notes": ["The gradients are for atoms at rest. Vzz is the tensor's principal value of largest size. A coupling is the size of eQVzz/h, for the isotope's tabulated quadrupole moment Q (Stone, IAEA, INDC(NDS)-0833, 2021).", "Spin–orbit coupling is left out, which can move the gradients at and beside Eu, Ir and Sn. In our tests it moved some heavy elements' by next to nothing, and Bi's in Bi₂Se₃ by over half.", "We haven't compared a gradient at Eu with measurement, so the known error doesn't cover it.", "The gradients are those of the magnetic state, whose order, uneven filling of the orbitals or slight distortion can give a site a gradient or an asymmetry that the structure's symmetry forbids. Where it makes a site's atoms differ, the largest is given. An NQR line leaves out the hyperfine field of that order, which would split it.", "The remaining notes are on the crystal's structure and ground state.", "r²SCAN puts Eu's filled 4f levels too high, which narrows the gap of a compound of divalent Eu or closes it, and its volume can be 5% too small.", "r²SCAN can choose the wrong magnetic order in a metal."], "caution": "Some of these results are doubtful; see the notes after them.", "structure": {"cell": {"a": 4.382, "b": 11.238, "c": 7.523}, "sites": [["Eu", "4c", 0, 0.065, 0.25], ["Ir", "4c", 0, 0.7884, 0.25], ["Sn", "8f", 0, 0.3513, 0.0481]], "relaxed_in": "r²SCAN", "starting_structure": "a calculated one from the Materials Project"}, "values": {"sites": {"Eu": {"Vzz_1e21_V_per_m2": -13.6, "asymmetry": 0.76, "isotope": "151Eu", "quadrupole_coupling_size_MHz": 296, "highest_NQR_line_MHz": 81.5}, "Ir": {"Vzz_1e21_V_per_m2": -9.76, "asymmetry": 0.89, "Vzz_axis": "along a", "isotope": "191Ir", "quadrupole_coupling_size_MHz": 193, "highest_NQR_line_MHz": 108}, "Sn": {"Vzz_1e21_V_per_m2": 15.1, "asymmetry": 0.3}}}, "ground_state": {"method": "r²SCAN", "program": "dft", "energy_above_hull_meV_per_atom": 0, "magnetic_order": "antiferromagnetic", "kind_of_order_is_decided_in_this_method": false}, "notes_on_the_results": {"notes": ["By Löwdin's projections in the DFT code, Ir's d orbitals hold 8.19 electrons, and dxy + dx²−y² − (dxz + dyz)/2 − dz² is −0.07, with z along the axis of Vzz. These counts move charge from anions to cations, so they compare only between sites with like neighbours, and to about 0.03 electron. A positive imbalance makes Vzz more positive, but uneven p orbitals, which aren't counted, often outweigh it.", "The gradient at Ir is less sure than the known error says.", "At Eu and Sn, a coarser mesh of k-points may change the gradient by up to a quarter, or by 0.04 × 10²¹ V/m² where it is small.", "Where the asymmetry is near 1, Vzz's sign and axis say little.", "The remaining notes are on the crystal's structure and ground state.", "The magnetic order is undecided, since the lowest states are too close to rank with confidence.", "Spin–orbit coupling takes the ground state's density of states at the Fermi level from 0.54 to 0.75 per eV per atom. So large a change may come from a sharp peak, and is then unreliable."]}, "run_times": {"this_property": ["r²SCAN single point with electric field gradients (16 atoms, 480 k-points, spin-polarised): 77 s on 16 vCPUs (Intel Xeon).", "r²SCAN single point with electric field gradients on a coarser k-mesh as a check (16 atoms, 240 k-points, spin-polarised): 78 s on 16 vCPUs (Intel Xeon).", "r²SCAN single point (16 atoms, 270 k-points, spin-polarised): 64 s on 16 vCPUs (AMD EPYC).", "Together these used 58 vCPU-minutes."]}}